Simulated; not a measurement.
{"formula": "YOsPO", "space_group": "P4/nmm", "property": "plasma frequency and Fermi velocity", "method": {"name": "r²SCAN", "program": "The DFT code and BoltzTraP2 26.3.1", "known_error": "In our tests on 28 metals, its plasma frequencies missed the measured ones by 13% in the median and were mostly too high, most of all in the magnets Fe and FeSn, at 1.7 and 2.6 times the measured."}, "notes": ["BoltzTraP2 interpolated the bands from 400 irreducible k-points. The sums over the Fermi surface are at 300 K, without spin–orbit coupling. The plasma frequency is Drude's, unscreened. All electrons are taken to have one mean free path λ, which isn't calculated. Correlations that make electrons heavier are left out."], "values": {"plasma_frequency_eV": 3.21, "rms_fermi_velocity_1e5_m_per_s": 5.74, "resistivity_times_mean_free_path_1e-16_ohm_m2": 27.8, "lowest_plasma_frequency_eV": 0.45, "highest_plasma_frequency_eV": 3.92, "resistivity_times_mean_free_path_along_best_axis_1e-16_ohm_m2": 18.6, "resistivity_times_mean_free_path_along_worst_axis_1e-16_ohm_m2": null}, "structure": {"origin_choice": 2, "cell": {"a": 3.98, "c": 7.919}, "sites": [["Y", "2c", 0.25, 0.25, 0.367], ["Os", "2a", 0.75, 0.25, 0], ["P", "2c", 0.25, 0.25, 0.8464], ["O", "2b", 0.75, 0.25, 0.5]], "relaxed_in": "r²SCAN", "starting_structure": "a calculated one from the Open Quantum Materials Database"}, "ground_state": {"method": "r²SCAN", "program": "dft", "energy_above_hull_meV_per_atom": 14, "magnetic_order": "none"}, "notes_on_the_results": {"notes": ["The plasma frequency is 3.92 eV in the ab plane and 0.45 along c, with a root mean square of 3.21. On their own k-mesh, these sums have 0.19 states per eV and atom at the Fermi level.", "The resistivity times λ is 18.6 × 10⁻¹⁶ Ω m² in the ab plane and 1600 along c, with a harmonic mean of 27.8. A product of over 999 isn't given as a value, since it is only rough, and the k-mesh's noise can make it far too low."]}, "run_times": {"this_property": ["r²SCAN single point with band energies, 2 runs (8 atoms, 384 k-points): 16 s (bands at 72 k-points) and 17 s (bands at 165 k-points) on 4 vCPUs (Intel Xeon).", "r²SCAN single point with band energies, 3 runs (8 atoms, 384 k-points): from 7 s (bands at 400 k-points) to 14 s (bands at 320 k-points) on 16 vCPUs (Intel Xeon), summing to 30 s.", "BoltzTraP2, band interpolation and Boltzmann transport, 3 runs (8 atoms, 6 bands): from 4 s (72 irreducible k-points) to 5 s (400 irreducible k-points) on 4 vCPUs (AMD EPYC), summing to 13 s.", "Together these used 11 vCPU-minutes."]}}